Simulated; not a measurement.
{"formula": "AgPtTeO6", "space_group": "C2/c", "property": "band gap and magnetic moments under pressure", "method": {"name": "r²SCAN, from cells of slightly less and more volume with the shape and atoms relaxed, at 0 K", "program": "dft", "known_error": "In our tests of r²SCAN on nine mostly stiff crystals without moments, the gap's dE/d ln V was on average 1.0 eV from the measured one and its dE/dP 7 meV per GPa, though a soft crystal's error per GPa can be many times that, and those tests say nothing of a magnet's slopes."}, "notes": ["The slopes leave out spin–orbit coupling, which can change them.", "The remaining notes are on the crystal's structure and ground state.", "r²SCAN can choose the wrong magnetic order, or give one to a crystal that really has none."], "caution": "The crystal's structure or ground state is in some doubt; see the notes after the results.", "structure": {"cell": {"a": 5.298, "b": 8.891, "c": 9.653, "beta": 95.99}, "sites": [["Ag", "4a", 0, 0, 0], ["Pt", "4e", 0, 0.3301, 0.25], ["Te", "4e", 0, 0.6638, 0.25], ["O", "8f", 0.118, 0.4991, 0.6407], ["O", "8f", 0.1608, 0.1855, 0.6392], ["O", "8f", 0.1728, 0.1797, 0.1353]], "relaxed_in": "r²SCAN", "starting_structure": "a calculated one from the Alexandria database"}, "values": {"gap_slope_with_pressure_meV_per_GPa": 11.6, "gap_slope_with_log_volume_eV": -1.06, "least_direct_gap_slope_with_log_volume_eV": -2.01, "log_moment_slope_with_log_volume": -0.7, "hydrostatic_bulk_modulus_GPa": 91.4}, "ground_state": {"method": "r²SCAN", "program": "dft", "energy_above_hull_meV_per_atom": 0, "band_gap_eV": 0.11, "band_gap_with_spin_orbit_eV": 0.11, "magnetic_order": "antiferromagnetic"}, "notes_on_the_results": {"notes": ["With 1% less and more volume (steps of 0.01 in ln V), and the shape and atoms relaxed, in the same magnetic order, the pressure changes by +0.95 and −0.88 GPa, which is a bulk modulus of 91.4 GPa. Each 1% of volume changes a by 0.15%, b by 0.09% and c by 0.81%, and the angles too.", "The r²SCAN gap changes by +10 meV when squeezed and by −11 meV when stretched, so dE/d ln V is −1.06 eV and dE/dP is 11.6 meV per GPa.", "The least direct gap changes by +20 meV when squeezed and by −20 meV when stretched, so its dE/d ln V is −2.01 eV and its dE/dP is 22.0 meV per GPa.", "The integral of the spin density's size, which is 0.09 μB per atom, changes by +0.64% when squeezed and by −0.75% when stretched, so d ln m/d ln V is −0.70.", "The remaining notes are on the crystal's structure and ground state.", "The crystal's relaxation began in space group P-31c with 18 atoms in the primitive cell, and didn't keep that symmetry.", "Without a U, the gap in r²SCAN of a compound with moments on an open d shell can be several times too narrow."]}, "run_times": {"this_property": ["r²SCAN relaxation in a fixed cell, 7 runs (18 atoms, 180 k-points, spin-polarised): from 48 s (3 steps) to 1.8 min (6 steps) on 16 vCPUs, summing to 8.4 min.", "r²SCAN single point with band energies, 3 runs (18 atoms, 180 k-points, spin-polarised): from 47 s (bands at 264 k-points) to 64 s (bands at 248 k-points) on 16 vCPUs (AMD EPYC), summing to 2.8 min.", "Together these used 3.0 vCPU-hours."]}}